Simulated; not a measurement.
{"step": "CH2CH* → C2H2* + H*", "face": "C54-TiSi₂(131)", "about": "Part of a network of reactions for the thermal atomic layer deposition of TiSi2 on itself. The slab was cut from the crystal at rev-vdW-DF2's lattice (a = 4.805, b = 8.267, c = 8.541 Å), and is 7.5 Å thick, with its lowest 50% of atoms held and Si and Ti outermost. In rev-vdW-DF2 its surface energy is 10% above that of the lowest face that was tried, (111), at chemical potentials midway between those of the film's equilibria with its two neighbouring solids. In rev-vdW-DF2's tests of this slab with Cl, CO and an adatom, a finer k-mesh than the energies' moved an energy of adsorption by up to 0.01 eV (0.8%), a wider cell (where the site was the same) by 0.008 eV (0.5%), and more held layers by 0.01 eV (0.7%), where the percentages are of those energies' mean size. By rev-vdW-DF2's static energies this ending would take up more Si even at the film's Si-poor limit, so a lone fragment here binds to a face that would probably be partly covered. The film is taken to be this form of the crystal, though it may grow in another, or be amorphous.", "method": "Plane-wave PAW DFT in our DFT code. rev-vdW-DF2 made the structures and vibrations, from starts that learned potentials proposed, and r²SCAN+rVV10, optB88-vdW and RPBE are single points on those structures. optB88-vdW is close kin to rev-vdW-DF2, so their agreement shows little, and RPBE has no dispersion, so it binds large fragments too weakly. A star marks what is adsorbed. Each fragment is alone in its cell on a clean face, where a film that grows is crowded and rough. Energies are electronic, with no zero-point energy unless they say so. The slab is Ti24Si48, with its lowest 36 atoms held, in a cell of 1.11 nm² by 22.5 Å, with a dipole correction. Its k-mesh is 2×2 shifted for structures and 3×3 shifted for energies, which are extrapolated from a Gaussian smearing of 0.2 eV. Each energy had a search for lower electronic states. rev-vdW-DF2's also tested for a magnet, and the other methods have spin only where it found one. Wavenumbers are with the slab held still, so by the reduced mass the stretch of a bond to one of its atoms is too low, by up to about half where that atom is much the lighter. Reactants and products are each at their lowest found, and apart, from runs that aren't among those timed here. Atoms count as bonded within 1.22 times the sum of their covalent radii plus 0.1 Å, and hollows of different stacking aren't told apart.", "search": "The learned potential PET-MAD began 18 scans and 40 guesses with the bonds half made, and refined the lowest, which it also tried at 24 other places. Another learned potential climbed from 32 copies of the lowest tops. DFT tried 3 of the lowest paths, and a lower one may exist. Moves between sites and conformers are taken to be faster than the step. One calculator jumped between all these structures, which is the likely cause of any warning on its trajectory's energy.", "known_errors": ["Against 15 barriers of small molecules on Ru, Rh, Ir and NiAl, derived from measurements (three are those of functionals that match molecular beams, one of them RPBE), the mean absolute error was 0.41 eV (46% of the mean size) in rev-vdW-DF2, 0.50 (55%) in r²SCAN+rVV10, 0.35 (39%) in optB88-vdW and 0.16 (18%) in RPBE. On average rev-vdW-DF2 put the 7 from the gas 0.56 eV (77%) too low, the 5 splittings on the surface 0.29 eV (31%) too low and the 3 recombinations 0.28 eV (22%) too high. In rev-vdW-DF2, 29 differences between them of over 0.2 eV (0.87 on average) were 58% off, and 86% had the right sign. So rev-vdW-DF2 missed our pass mark (0.2 eV and 25%, with differences under 50% off and 85% right in sign). RPBE met it. Trends between faces are barely tested. No measured case had a halogen, a precursor or a large ligand, or was on Mo or a silicide.", "A random 162 steps were searched again on PET-MAD alone, about three times as hard and from another seed. In rev-vdW-DF2 its top was over 0.1 eV lower (about 14% of a typical barrier) in 24, and that much higher in 11. Only 10 of the lower ones were converged saddles that lead to the products, and those were at most 0.5 eV lower.", "As a test of the program alone, VASP made r²SCAN+rVV10 single points on the same structures for 1099 steps of smaller fragments without spin. Its barriers differed from our DFT code's by a mean 0.004 eV (0.6% of their mean size), and by at most 0.03."], "outcome": "The top is a saddle that was converged on DFT's forces, with a negative curvature along its mode. DFT relaxations from its two sides gave the structures before and after it. Those could stop at 0.05 eV/Å, so either may be a shelf and no true minimum.", "top_above_the_reactants_eV": {"rev-vdW-DF2": 0.69, "r²SCAN+rVV10": 0.69, "optB88-vdW": 0.73, "RPBE": 0.8, "range": "0.11 eV, 15% of their mean size (0.04 eV without RPBE)"}, "reaction_energy_eV": {"rev-vdW-DF2": 0.13, "r²SCAN+rVV10": 0.15, "optB88-vdW": 0.13, "RPBE": 0.15, "range": "0.02 eV, 14% of their mean size (0.02 eV without RPBE)", "signs": "agree"}, "rates": {"about": "By transition-state theory, at kT/h over the highest in free energy of the top and the two sides, with no tunnelling, diffusion or count of equivalent paths. Where two fragments meet, a constant is per site, and is to be multiplied by both coverages. The adsorbate's atoms vibrate harmonically on a rigid slab, with imaginary modes and those under 50 cm⁻¹ raised to that, which understates the entropy of what is loosely bound.", "°C": [200, 300, 400], "forward": {"rev-vdW-DF2_zero_point_change_to_the_top_eV": -0.13, "rev-vdW-DF2_prefactor_over_the_top_at_300_°C_per_s": "4.4e+12", "log10_rate_constant_per_s": {"rev-vdW-DF2": [6.6, 7.7, 8.5], "r²SCAN+rVV10": [6.6, 7.7, 8.5], "optB88-vdW": [6.2, 7.4, 8.2], "RPBE": [5.4, 6.7, 7.6], "range": [1.2, 1.0, 0.9], "range_without_RPBE": [0.4, 0.3, 0.3]}}, "backward": {"rev-vdW-DF2_zero_point_change_to_the_top_eV": -0.05, "rev-vdW-DF2_prefactor_over_the_top_at_300_°C_per_s": "8.0e+12", "log10_rate_constant_per_s": {"rev-vdW-DF2": [7.4, 8.4, 9.1], "r²SCAN+rVV10": [7.6, 8.5, 9.2], "optB88-vdW": [6.9, 8.0, 8.8], "RPBE": [6.5, 7.6, 8.5], "range": [1.1, 0.9, 0.7], "range_without_RPBE": [0.7, 0.5, 0.4]}}}, "in_rev-vdW-DF2": {"apart": {"CH2CH*": "C to 1 Si and 2 Ti; H to 1 Ti; C to 1 Ti", "C2H2*": "C to 1 Si and 1 Ti (×2)", "H*": "H to 2 Ti"}, "along_the_path": {"before": {"eV_against_the_top_on_the_structures_mesh": -0.25, "parting_C3–H4_Å": 1.16, "bonded": "C to 1 Si and 1 Ti (×2); H to 1 Ti"}, "top": {"eV_against_the_top_on_the_structures_mesh": 0.0, "parting_C3–H4_Å": 1.49, "bonded": "C to 1 Si and 1 Ti (×2); H to 1 Si and 1 Ti"}, "after": {"eV_against_the_top_on_the_structures_mesh": -0.39, "parting_C3–H4_Å": 2.37, "bonded": "C to 1 Si and 1 Ti (×2); H to 1 Si and 1 Ti"}}, "at_the_top": {"bonds_to_the_slab_Å": {"C1–Si(s)": [1.85], "C1–Ti(s)": [2.22], "C3–Si(s)": [1.95], "C3–Ti(s)": [2.49], "H4–Ti(s)": [1.9], "H4–Si(s)": [1.9]}, "own_bonds_Å": {"C1–H2": 1.1, "C1–C3": 1.45, "C3–H5": 1.1}, "bader_charge_e": -1.88, "bader_charges_e": {"C1": -0.99, "H2": 0.04, "C3": -0.74, "H4": -0.22, "H5": 0.04}, "work_function_eV": {"clean": 4.38, "with_it": 4.29}, "d_band_centre_of_the_bonded_atoms_when_clean_eV": 0.95, "largest_move_of_a_slab_atom_Å": 0.22, "wavenumbers_cm-1": "934i 232 374 443 498 551 660 705 923 1018 1130 1185 1358 2976 3000", "structure_Å": "C1 0.00 0.00 1.27; H2 0.11 0.39 2.29; C3 -0.02 -1.43 1.05; H4 -1.48 -1.60 0.80; H5 0.29 -2.07 1.89; Si(s) -0.79 1.11 0.01; Ti(s) 1.80 -0.12 -0.03; Si(s) 0.46 -2.16 -0.69; Si(s) -2.56 -0.94 -0.62; Ti(s) -1.75 -3.26 -0.09"}}, "run_times": ["a search for a fragment's poses with the learned potential PET-MAD (77 atoms): 159 s on 16 vCPUs (AMD EPYC).", "a search for a step's saddles with the learned potential PET-MAD (77 atoms): 361 s on 16 vCPUs (AMD EPYC).", "rev-vdW-DF2 search for a saddle and its ends in our DFT code, with the learned potential PET-MAD choosing the steps, 2 runs (77 atoms): 199 to 425 s each on 16 vCPUs (AMD EPYC, Intel Xeon).", "rev-vdW-DF2 relaxation of a slab in our DFT code (72 atoms): 31 s on 16 vCPUs (AMD EPYC).", "rev-vdW-DF2 single point on a slab in our DFT code, with a search for lower electronic states, 3 runs (72 to 77 atoms): 17 to 335 s each on 16 vCPUs (AMD EPYC, Intel Xeon).", "r²SCAN+rVV10 single point on a slab in our DFT code, with a search for lower electronic states, 2 runs (72 to 77 atoms): 97 to 119 s each on 16 vCPUs (AMD EPYC).", "optB88-vdW single point on a slab in our DFT code, with a search for lower electronic states, 2 runs (72 to 77 atoms): 41 to 42 s each on 16 vCPUs (AMD EPYC).", "RPBE single point on a slab in our DFT code, with a search for lower electronic states, 2 runs (72 to 77 atoms): 17 to 38 s each on 16 vCPUs (AMD EPYC, Intel Xeon).", "searches for saddles and their ends with a learned potential, and not DFT (77 atoms): 18 s on one shared H100.", "rev-vdW-DF2 force constants of an adsorbate by finite differences in our DFT code (77 atoms): 738 s on 16 vCPUs (AMD EPYC)."]}